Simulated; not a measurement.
{"formula": "VBO3", "space_group": "R-3c", "property": "relaxed structure and ground state", "method": {"name": "PBE", "program": "dft", "in_general": "The crystal is relaxed with density functional theory in a plane-wave PAW code, using PBE, a GGA functional, with spin. DFT starts from a learned potential's guess (PET-MAD or PET-OMat) where that lies near the starting structure, and from the starting structure too where the guess goes far. A few collinear magnetic orders are tried wherever a moment survives, and the relaxation keeps the starting symmetry unless such an order lowers it. All this is at 0 K, for perfectly ordered crystals, without zero-point energy, spin–orbit coupling, a Hubbard U or long-range dispersion forces.", "caveats": ["The ground state's runs didn't search the filling of the open d or f shell, so a state of lower energy, perhaps with a gap, may have been missed."]}, "caution": "Some of these results are doubtful; see the notes after them.", "values": {"volume_Å3_per_atom": 9.1, "density_g_per_cm3": 4.01, "formation_energy_eV_per_atom": -2.298, "band_gap_eV": 0.0, "magnetic_order": "ferromagnetic", "net_spin_moment_μB_per_formula_unit": 2.0, "largest_atomic_spin_moment_μB": 1.59}, "structure": {"cell": {"a": 4.637, "c": 14.663}, "sites": [["V", "6b", 0, 0, 0], ["B", "6a", 0, 0, 0.25], ["O", "18e", 0.2993, 0, 0.25]], "relaxed_in": "PBE", "starting_structure": "a measured one from the Crystallography Open Database", "before_relaxation": {"space_group": "R-3c", "cell": {"a": 4.62, "c": 14.509}, "sites": [["V", "6b", 0, 0, 0], ["B", "6a", 0, 0, 0.25], ["O", "18e", 0.3003, 0, 0.25]]}}, "measured": ["Measured at an unlisted temperature: a = 4.620 Å and c = 14.509 Å (Huppertz and Haberer, Zeitschrift für Naturforschung B 63, 713, 2008; COD 7209472). That crystal was made under high pressure. The relaxed volume is 1.8% larger. In the measured cell, the relaxed fractional coordinates put every atom within 0.01 Å of its measured place."], "notes_on_the_results": {"notes": ["Relaxed VBO₃: space group R-3c, 10 atoms in the primitive cell, 9.10 Å³ per atom, 4.01 g/cm³", "Neighbours: V has 6 O at 2.04 Å [VO₆ octahedron]. B has 3 O at 1.39 Å. O has 1 B at 1.39 Å and 2 V at 2.04 Å. The shortest V–V distance is 3.62 Å.", "Formation energy: −2.298 eV per atom, from bcc V (space group Im-3m), α-rhombohedral B (space group R-3m) and O₂ molecules.", "Magnetism: ferromagnetic, with a net moment of 2.00 μB per formula unit (μ₀M = 0.512 T). The moments within atomic spheres, whose radii are about 0.4 of each atom's shortest bond and so grow with it, are V 1.59 μB.", "No state is clearly lower than this one, of those found from 12 collinear starts. On the structure relaxed from parallel spins, rougher runs with fewer k-points give the states these energies in meV per V, by the share of V–V pairs that are opposed: parallel, 0; 1/6 at 3.62 Å and 1/3 at 4.64 Å, +21; 1/3 at 3.62 Å and 2/3 at 4.64 Å, +40; half at 3.62 Å and 2/3 at 4.64 Å, +48; all at 3.62 Å and none at 4.64 Å, +93. With each relaxed and with the full k-points, the best other state of short period lies 37 meV per V higher. An order that turns over less often, as with two layers up and two down, or unevenly, as with one spin in four, lies closer to parallel spins, at +20 meV per V with the full k-points, but isn't counted as the best other state. The list leaves out further states, from +53 up.", "The V ions lie on a symmetry axis with their d level partly filled. Uniform strains that split it led to no clearly lower state, but no run started from a Jahn–Teller distortion that alternates from ion to ion. So PBE could have missed a gap that needs such a distortion, or an order of the orbitals or charges.", "Band gap (PBE): none, so it is a metal. The density of states at the Fermi level, averaged over about 0.1 eV, is 0.40 per eV per atom. Its spin polarisation is 100%, in favour of the majority spin. It is a half-metal: the minority spin has a gap of 3.97 eV, with the Fermi level 2.67 eV above the gap's lower edge."]}, "run_times": {"this_calculation": ["The learned potential PET-OMat, first guess at the structure, which DFT may not use (10 atoms): 8 s on 4 vCPUs (AMD EPYC).", "PBE single point, 15 runs: from 4 s (10 atoms, 100 k-points, spin-polarised) to 25 s (20 atoms, 100 k-points, spin-polarised, light settings) on 4 vCPUs, summing to 2.6 min.", "PBE single point, 4 runs (spin-polarised): from 6 s (10 atoms, 1,600 k-points) to 32 s (40 atoms, 400 k-points) on 16 vCPUs, summing to 83 s.", "PBE relaxation, 5 runs (spin-polarised): from 7 s (10 atoms, 448 k-points, 4 steps) to 20 s (10 atoms, 972 k-points, 2 steps) on 16 vCPUs (AMD EPYC), summing to 71 s.", "PBE single point with band energies, 2 runs (10 atoms, 1,600 k-points, spin-polarised): 5 s (bands at 8 k-points) and 16 s (bands at 264 k-points) on 16 vCPUs (AMD EPYC).", "Together these used 58 vCPU-minutes."]}}